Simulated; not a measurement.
{"formula": "NbV4Mo3", "space_group": "Pmmm", "property": "orbital make-up of the electronic states", "method": {"name": "r²SCAN, with Löwdin's projections of the states", "program": "our DFT code", "known_error": "In our tests on 61 crystals, our DFT code and VASP agreed within 0.05 eV on a centre and 1 point on a share nine times in ten, but another choice of orbitals often changes a share by 10 to 60% of itself, and typically moves a centre by 0.1 eV, or by 0.3 for an early metal's d and 0.7 for a metal's p."}, "notes": ["Our DFT code projects the states on free atoms' orbitals, made orthogonal by Löwdin's method, and our own script averages over energy, so counts and shares are approximate.", "A shell's centre is the mean energy of the middle 80% of its filled states, over all its element's atoms, and its marks are the means around their 10% and 90% points. Its count includes its share of the bonds, so a formally empty shell has one too.", "Energies are from the Fermi level, and states are counted down to −17 eV. A shell may have gaps between its marks, so its centre is a mean and needn't be a level. Weight in a distant band can pull a mark far out, and the centre too.", "Densities of states are of both spins, and are converged to about 5%, except beside narrow peaks and in dips. Those at the Fermi level are averaged over about 0.1 eV, so beside a steep edge they take in its tail.", "The rest of the states lies in shells that aren't named, such as most elements' outer s, or in no orbital, as between the atoms. Most metals' empty p shells aren't projected on, so their neighbours' counts and shares take in part of that weight."], "values": {"filled_shells": {"Nb 4d": {"electrons_per_atom": 4.4, "centre_eV": -1.88, "lower_mark_eV": -3.6, "upper_mark_eV": -0.4}, "V 3d": {"electrons_per_atom": 3.9, "centre_eV": -1.49, "lower_mark_eV": -3.3, "upper_mark_eV": -0.3}, "Mo 4d": {"electrons_per_atom": 5.4, "centre_eV": -2.1, "lower_mark_eV": -3.7, "upper_mark_eV": -0.5}}, "states_at_the_fermi_level_per_eV_per_atom": 1.02, "mean_states_per_eV_per_atom_in_ranges_from_the_fermi_level": {"−1.5 to 0 eV": 1.43, "−0.3 to 0 eV": 1.41, "0 to 0.3 eV": 0.74, "0 to 1.5 eV": 0.61}, "shares_at_the_fermi_level_percent": {"V 3d": 51, "Mo 4d": 22, "Nb 4d": 12, "the rest": 15}, "states_at_the_fermi_level_per_eV_per_atom_of_its_element": {"Nb 4d": 0.97, "V 3d": 1.04, "Mo 4d": 0.61}}, "structure": {"cell": {"a": 3.078, "b": 4.339, "c": 8.753}, "sites": [["Nb", "1a", 0, 0, 0], ["V", "1f", 0.5, 0.5, 0], ["V", "1h", 0.5, 0.5, 0.5], ["V", "2s", 0.5, 0, 0.2594], ["Mo", "1c", 0, 0, 0.5], ["Mo", "2r", 0, 0.5, 0.251]], "relaxed_in": "r²SCAN", "starting_structure": "a calculated one from the Alexandria database"}, "ground_state": {"method": "r²SCAN", "program": "our DFT code", "energy_above_hull_meV_per_atom": 42, "magnetic_order": "none"}, "notes_on_the_results": {"notes": ["Within 1.5 eV of the Fermi level the density of states, per eV and atom and averaged over about 0.1 eV, is highest (1.71) at −0.45 eV. Within 1.5 eV of the Fermi level it is lowest (0.45) at +0.60 eV."]}, "run_times": {"this_property": ["Our DFT code, r²SCAN single point with density of states (8 atoms, 384 k-points, 2,520-point k-mesh for the density of states): 24 s on 16 vCPUs (AMD EPYC)."]}}